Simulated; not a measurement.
{"formula": "KTlIn2I4", "space_group": "P2/m", "property": "effective masses", "method": {"name": "r²SCAN+rVV10 without spin–orbit coupling or phonons, as the bare bands' conductivity masses, averaged over each edge's carriers at 300 K", "program": "The DFT code and BoltzTraP2 26.3.1", "known_error": "Without spin–orbit coupling, masses in compounds of Tl, Pb, Bi, Po or At can be far off, and in our tests on two lead chalcogenides were about four times the measured ones or more."}, "notes": ["A carrier's mass is the harmonic mean over directions.", "The distance to the next band is the least at one k-point, among the states within 0.1 eV of the edge.", "Spin–orbit coupling on its heavy atoms can change the masses markedly.", "Coordinates of k are in the reciprocal axes of the conventional cell.", "The remaining notes are on the crystal's structure and ground state.", "Without spin–orbit coupling, the gap in r²SCAN+rVV10 of a halide of Tl or Pb is typically about 10% too narrow.", "With spin–orbit coupling a gap in r²SCAN+rVV10 is usually too narrow, so it needn't be nearer the real one than the gap without."], "values": {"electron_mass_mₑ": 0.33, "electron_masses_by_direction_mₑ": {"along [101]": 0.25, "along b": 0.26, "along [10−1]": 0.74}, "electron_density_of_states_mass_mₑ": 0.48, "effective_density_of_conduction_states_at_300_K_per_cm3": 8.3e+18, "conduction_bottom_at": "zone-boundary point k = (0.5, 0.5, −0.5)", "distance_to_the_next_conduction_band_eV": 0.17, "hole_mass_mₑ": 0.34, "hole_density_of_states_mass_mₑ": 0.5, "effective_density_of_valence_states_at_300_K_per_cm3": 8.8e+18, "valence_top_at": "Γ", "distance_to_the_next_valence_band_eV": 0.91}, "structure": {"cell": {"a": 8.507, "b": 4.901, "c": 8.513, "beta": 109.37}, "sites": [["K", "1a", 0, 0, 0], ["Tl", "1f", 0, 0.5, 0.5], ["In", "1e", 0.5, 0.5, 0], ["In", "1g", 0.5, 0, 0.5], ["I", "2m", 0.2519, 0, 0.752], ["I", "2n", 0.2513, 0.5, 0.2492]], "relaxed_in": "r²SCAN+rVV10", "starting_structure": "a calculated one from the Alexandria database"}, "ground_state": {"method": "r²SCAN+rVV10", "program": "dft", "energy_above_hull_meV_per_atom": 43, "magnetic_order": "none"}, "notes_on_the_results": {"notes": ["The valence band comes within 0.02 eV of its top at the zone-boundary point k = (0.5, 0.5, −0.5) too."]}, "run_times": {"this_property": ["r²SCAN+rVV10 single point with band energies (8 atoms, 32 k-points, bands at 46 k-points): 13 s on 4 vCPUs (AMD EPYC).", "r²SCAN+rVV10 single point with band energies, 5 runs (8 atoms, 32 k-points): from 8 s (bands at 257 k-points) to 17 s (bands at 320 k-points) on 16 vCPUs, summing to 59 s.", "BoltzTraP2, band interpolation and Boltzmann transport (8 atoms, 3 bands, 694 irreducible k-points): 17 s on 4 vCPUs (Intel Xeon).", "Together these used 18 vCPU-minutes."]}}